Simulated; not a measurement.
{"formula": "Cd2Sn2As3P", "space_group": "C2", "property": "Seebeck coefficient against doping and temperature", "of": {"carriers": "electrons"}, "method": {"name": "Boltzmann equation at a constant relaxation time, on HSE06's bands with spin–orbit coupling, as our own script fitted them to its levels and r²SCAN's", "program": "The DFT code and BoltzTraP2 26.3.1", "known_error": "In our tests on five undoped semimetals at 300 K, it had the wrong sign in two, and missed the measured coefficients by 8 to 79 μV/K, while it gave another, Fe₂VAl, a false gap of about 1 eV. In later tests with the DFT code on ScAs and WSi₂, whose bands overlap by over 1 eV, it had the right signs, and missed their small coefficients by up to 7 μV/K. In our tests on 16 doped crystals with gaps under 1 eV in r²SCAN, it missed 66 measured coefficients by 20 μV/K in the median, and nine in ten by under 70."}, "notes": ["BoltzTraP2 interpolated the bands from 336 k-points that symmetry leaves distinct, and misses further points near the edges by about 1 meV.", "The undoped values hang on the gap, and the coefficient above all on the assumption that electrons and holes have the same relaxation time. At 300 and 600 K they hold only for a perfect crystal, since a real one's defects can outnumber so few carriers. At 300 K the coefficient can be tens of μV/K off, since the sums count no state over 18 kT from the Fermi level.", "Each mass is that of one parabolic band with as many electrons and the same conductivity or Seebeck coefficient. Those are of the electrons alone, and count the undoped crystal's own among them.", "The values without an axis are for grains of all orientations side by side. In so low a symmetry the axes are the conductivity's principal ones, which are found anew at each doping and temperature.", "While one sign of carrier conducts, the coefficient depends on how the relaxation time changes with energy, and not on its length. The second set of values has scattering in proportion to the density of states, which in doped crystals missed measurements by more, nearly always falling short, and sometimes had the wrong sign.", "The highest power factor is sought among the dopings of 10¹⁷ to 10²¹ per cm³ that give the coefficient the carriers' own sign, and leave the Fermi level within 0.5 eV of the gap.", "Doping only moves the Fermi level in the static crystal's bands, which is crude at 10²¹ per cm³. Phonon drag and polarons are left out, and whether the crystal can be so doped or so heated isn't calculated."], "caution": "Some of these results are doubtful; see the notes after them.", "structure": {"cell": {"a": 13.291, "b": 6.078, "c": 6.041, "beta": 116.77}, "sites": [["Cd", "4c", 0.1203, 0, 0.8598], ["Sn", "4c", 0.1243, 0.4888, 0.3771], ["As", "2a", 0, 0.7384, 0], ["As", "4c", 0.2503, 0.7401, 0.7495], ["P", "2b", 0, 0.2547, 0.5]], "relaxed_in": "r²SCAN+rVV10", "starting_structure": "a calculated one from the Open Quantum Materials Database"}, "values": {"net_doping_per_cm3": [1e+18, 1e+19, 1e+20, 1e+21], "seebeck_coefficient_microvolt_per_K": {"300 K": [-122, -39, null, null], "600 K": [-204, -78, null, null], "900 K": [-238, -115, null, null]}, "seebeck_coefficient_with_scattering_by_density_of_states_microvolt_per_K": {"300 K": [-71, -6, null, null], "600 K": [-136, -20, null, null], "900 K": [-177, -40, null, null]}, "seebeck_coefficient_by_axis_microvolt_per_K": {"best conducting": {"300 K": [-121, -38, null, null], "600 K": [-202, -76, null, null], "900 K": [-235, -113, null, null]}, "second": {"300 K": [-122, -39, null, null], "600 K": [-204, -78, null, null], "900 K": [-240, -115, null, null]}, "third": {"300 K": [-122, -39, null, null], "600 K": [-205, -79, null, null], "900 K": [-239, -116, null, null]}}, "conductivity_over_relaxation_time_1e18_per_ohm_m_s": {"300 K": [0.52, 3.4, null, null], "600 K": [0.45, 3.2, null, null], "900 K": [0.44, 3.0, null, null]}, "conductivity_over_relaxation_time_by_axis_1e18_per_ohm_m_s": {"best conducting": {"300 K": [0.56, 3.6, null, null], "600 K": [0.49, 3.4, null, null], "900 K": [0.48, 3.2, null, null]}, "second": {"300 K": [0.5, 3.3, null, null], "600 K": [0.44, 3.1, null, null], "900 K": [0.43, 2.9, null, null]}, "third": {"300 K": [0.49, 3.2, null, null], "600 K": [0.43, 3.1, null, null], "900 K": [0.42, 2.9, null, null]}}, "undoped_seebeck_coefficient_microvolt_per_K": {"300 K": -641, "600 K": -328, "900 K": -211}, "undoped_seebeck_coefficient_with_scattering_by_density_of_states_microvolt_per_K": {"300 K": -835, "600 K": -405, "900 K": -257}, "undoped_seebeck_coefficient_by_axis_microvolt_per_K": {"best conducting": {"300 K": -556, "600 K": -311, "900 K": -201}, "second": {"300 K": -700, "600 K": -343, "900 K": -220}, "third": {"300 K": -686, "600 K": -333, "900 K": -212}}, "undoped_conductivity_over_relaxation_time_1e18_per_ohm_m_s": {"300 K": 4.6e-05, "600 K": 0.019, "900 K": 0.18}, "undoped_conductivity_over_relaxation_time_by_axis_1e18_per_ohm_m_s": {"best conducting": {"300 K": 5.3e-05, "600 K": 0.021, "900 K": 0.2}, "second": {"300 K": 4.3e-05, "600 K": 0.018, "900 K": 0.18}, "third": {"300 K": 4.2e-05, "600 K": 0.018, "900 K": 0.17}}, "undoped_carriers_of_each_sign_per_cm3": {"300 K": 69000000000000.0, "600 K": 3.5e+16, "900 K": 4e+17}, "fermi_level_above_the_conduction_band_bottom_eV": {"300 K": [0.07, 0.28, null, null], "600 K": [0.03, 0.26, null, null], "900 K": [-0.02, 0.23, null, null]}, "conductivity_mass_in_electron_masses": {"300 K": [0.055, 0.084, null, null], "600 K": [0.062, 0.088, null, null], "900 K": [0.073, 0.094, null, null]}, "seebeck_mass_in_electron_masses": {"300 K": [0.046, 0.06, null, null], "600 K": [0.05, 0.062, null, null], "900 K": [0.055, 0.066, null, null]}, "highest_power_factor_over_relaxation_time_1e10_W_per_m_K2_s": {"300 K": 0.77, "600 K": 2.1, "900 K": 4.0}, "doping_at_that_power_factor_per_cm3": {"300 K": 8e+17, "600 K": 3e+18, "900 K": 9e+18}, "seebeck_coefficient_at_that_power_factor_microvolt_per_K": {"300 K": -135, "600 K": -134, "900 K": -120}, "gap_of_these_bands_eV": 0.5}, "ground_state": {"method": "r²SCAN+rVV10", "program": "dft", "energy_above_hull_meV_per_atom": 2, "magnetic_order": "none"}, "notes_on_the_results": {"notes": ["The bands are r²SCAN's, corrected by a fit to HSE06's own levels at 39 k-points. Near the edges the fit misses a point that is left out of it by about 3 meV, on average.", "The bands have a gap of 0.50 eV, against a gap of 0.15 eV in r²SCAN with spin–orbit coupling. HSE06 was made self-consistent on a thin k-mesh, which can widen a narrow gap by about 0.05 eV.", "Within 0.3 eV of their bottom, the conduction bands have minima at Γ (one valley).", "The undoped crystal's own electrons and holes change the coefficient by 10 μV/K or more up to 10¹⁸ per cm³ at 900 K, and the second set's often at heavier doping and lower temperature too. Those values hang on the gap, and on giving electrons and holes the same relaxation time.", "A null Seebeck coefficient at one doping is where the Fermi level would lie over 0.5 eV beyond the gap, which wasn't calculated.", "The remaining notes are on the crystal's structure and ground state.", "In r²SCAN+rVV10, a gap as narrow as this crystal's is often half the real one, or less."]}, "run_times": {"this_property": ["r²SCAN single point, 2 runs (8 atoms): 8 s (50 k-points) and 39 s (200 k-points) on 4 vCPUs (Intel Xeon).", "r²SCAN single point with band energies, 3 runs (8 atoms, 120 k-points): from 10 s (bands at 5 k-points) to 57 s (bands at 157 k-points) on 4 vCPUs, summing to 83 s.", "r²SCAN+SOC single point with band energies, 8 runs (8 atoms, 96 k-points): from 17 s (bands at 7 k-points) to 47 s (bands at 119 k-points) on 16 vCPUs (AMD EPYC), summing to 4.0 min.", "Gaussian-process model of a hybrid's correction to the bands, 3 runs: 1 to 4 s each on 4 vCPUs, summing to 7 s.", "HSE06+SOC single point with band energies, 2 runs (8 atoms, 16 k-points, light settings): 2.3 min (bands at 14 k-points) and 4.2 min (bands at 18 k-points) on 16 vCPUs (AMD EPYC).", "BoltzTraP2, band interpolation and Boltzmann transport (8 atoms, 10 bands, 336 irreducible k-points): 22 s on 4 vCPUs (Intel Xeon).", "BoltzTraP2, band interpolation and search for valleys (8 atoms, 10 bands, 336 irreducible k-points): 23 s on 4 vCPUs (Intel Xeon).", "Together these used 3.0 vCPU-hours."]}}